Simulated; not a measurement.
{"property": "core-level binding energies and their shifts (XPS)", "surface": "bare Cu(111)", "species": "pyridine (pyridine), adsorbed whole. Its N is bonded to 1 Cu of the surface.", "structure_from": "r²SCAN+rVV10 in our DFT code relaxed it, after a search with a learned potential. It's the lowest structure found in which the adsorbate stays whole, and its reactions, which may lead lower, weren't searched for. In that functional it lies at -0.98 eV from the clean slab and the free adsorbate.", "series": ["Core levels after adsorption of aromatic rings on bare Cu(111), changing the ring", "Core levels after adsorption of pyridine on the close-packed faces of bare metals, changing the metal", "Core levels after adsorption of pyridine on bare Cu, changing the face", "Core levels after adsorption of pyridine on the metals, nitrides and oxides that meet in selective deposition, changing the surface"], "slab": "The slab was cut from the bulk crystal, with 4 atomic layers. The lowest 2 are held at the bulk's places. Here its cell has 64 Cu, 5 C, N and 5 H in all, on 0.88 nm², which makes 1.14 of the added species per nm².", "definition": "A binding energy is the energy that takes one electron out of that atom's core shell, with the other electrons relaxed and the nuclei held, as in the main line of an X-ray photoelectron spectrum (XPS). It counts from the Fermi level. For a shift from a gas, the clean face's work function is added. A shift is this line less the other, so that a positive one is a higher binding energy. Its initial-state part is the change in the depth of the shell's Kohn–Sham level without a hole, and its final-state part is the rest, which is negative where the hole is better screened. Satellites, multiplets and vibrations are left out.", "method": "Plane-wave PAW DFT in VASP 6.6.1, in r²SCAN, RPBE and PBEsol, all on that one structure, with a cutoff of 450 eV, real-space projectors, Gaussian smearing of 0.15 eV, a shifted 4×4 mesh, and the Coulomb kernel cut off across the vacuum. The PAW files are Cu, C, N_GW and H. Each energy is the difference of two self-consistent total energies, with and without the hole (ΔSCF). The hole is spherical and has no spin, and the rest of the core is frozen. The runs have no spin. The electron goes to the Fermi level. Our own classical correction, for a charge and its mirror image with the calculated dipole, takes out the repulsion of the hole's periodic images. Charges are Bader's, from critic2, and count the hole's own. They're only a rough guide to a shift, since a hole makes its atom's basin swell, and the border between two atoms of one element moves easily. So a species' gain of Bader electrons overstates what the hole draws from the slab, most of all where its atom is bonded to the surface. A bond here is a distance within about 0.4 Å of the sum of two covalent radii.", "scale": "The calculation gives only differences, so each functional is made to match one measured line of each element, which no shift depends on: N 1s at 405.52 eV in NH3 gas (as given by Jana and Herbert, 2023); C 1s at 290.84 eV in CH4 gas (as given by Wang and Chong, 2025); Cu 2p3/2 at 932.7 eV from the Fermi level in copper (as given by the X-Ray Data Booklet).", "known_errors": "Our lab check was on faces of metals, clean and with atoms or small molecules. r²SCAN missed 19 measured shifts of the substrate's own top atoms by 0.07 eV on average, or 20% of their mean size (RPBE by 0.06 eV and PBEsol by 0.06 eV), and by 0.1 at most, and had the right sign in 15 of the 15 of 0.2 eV or more. It missed 34 binding energies by 0.20 eV on average, or 0.05% (RPBE by 0.26 eV and PBEsol by 0.27 eV), and by 0.7 at most. In a change of those from one species or surface to another it missed by 0.29 eV, or 23% of the changes' mean size. That met our own marks. It had no case like this one, with such a species on this sort of substrate, so these values' errors may be larger. On the molecules by which we chose the PAW files, r²SCAN's shifts differed on average from those of all-electron PySCF, whose whole core relaxes, by 0.04 eV for N (1%; 8 molecules; 0.02 eV in the final-state part alone), 0.05 eV for C (1%; 10 molecules; 0.03 eV in the final-state part alone) and 0.09 eV for Cu (16%; 3 molecules; 0.10 eV in the final-state part alone). In tests on Al, Cu or Ru, a line moved by 0.02 eV on average and 0.07 at most with the holes twice as far apart, at the same coverage (6 holes, in PBEsol); by 0.01 eV on average and 0.02 at most with a finer k-mesh (6 holes, in PBEsol); by 0.04 eV on average and 0.14 at most with a cutoff of 600 eV and exact projectors (6 holes, in r²SCAN). At the top of a tall species the holes' distance moved one by 0.11 eV. No thicker slab of a metal was tested. No shift of a surface species from a free molecule was checked against measurements, and such a one also has the error of the face's vacuum level. The lines are for this coverage, and include the field of the species in the other cells. In three PBEsol tests outside metals, a quarter of the coverage moved a line by 0.14 to 0.37 eV, or 14 to 27% of the species' change to the vacuum level. A line also depends on its structure: bonds 0.02 Å shorter moved one molecule's Hf 4f by 0.22 eV.", "substrate": {"about": "Its own lines are of a hole in a supercell of 64 atoms of the bulk crystal, at the slab's calculated lattice. The scales' crystals have lattices of their own, so even a pure metal's line can differ a little from the one that sets its scale.", "binding_energy_eV": {"Cu 2p3/2": {"r²SCAN": 932.8, "RPBE": 932.81, "PBEsol": 932.81}}, "clean_face's_work_function_eV": {"r²SCAN": 4.85, "RPBE": 4.61, "PBEsol": 4.92}, "work_function_with_the_species_in_r²SCAN_eV": 3.21}, "lines": [{"line": "N 1s", "atom": "N1", "which_is": "N in pyridine, bonded to 2 C, and to Cu of the surface", "atoms_like_it_with_itself": 1, "bond_lengths_ang": {"C": [1.34, 1.34], "surface Cu": [2.06]}, "height_over_the_clean_face's_outermost_heavy_atom_ang": 2.2, "binding_energy_eV": {"r²SCAN": 399.21, "RPBE": 399.11, "PBEsol": 399.27}, "shifts": [{"from": "free pyridine's N bonded to 2 C", "eV": {"r²SCAN": -0.52, "RPBE": -0.77, "PBEsol": -0.49}, "initial-state_part_in_r²SCAN_eV": 2.61, "final-state_part_in_r²SCAN_eV": -3.13}], "in_r²SCAN": {"bader_charge_without_and_with_the_hole_e": [-1.31, -1.24], "species'_gain_of_bader_electrons_with_the_hole": 0.88, "correction_for_the_hole's_images_already_included_eV": 0.0}}, {"line": "C 1s", "atom": "C2", "which_is": "C in pyridine, bonded to H, N and C", "atoms_like_it_with_itself": 2, "bond_lengths_ang": {"H": [1.09], "N": [1.34], "C": [1.38]}, "height_over_the_clean_face's_outermost_heavy_atom_ang": 2.9, "binding_energy_eV": {"r²SCAN": 285.33, "RPBE": 285.21, "PBEsol": 285.3}, "shifts": [{"from": "free pyridine's C bonded to H, N and C", "eV": {"r²SCAN": -1.15, "RPBE": -1.4, "PBEsol": -1.18}, "initial-state_part_in_r²SCAN_eV": 1.75, "final-state_part_in_r²SCAN_eV": -2.9}], "in_r²SCAN": {"bader_charge_without_and_with_the_hole_e": [0.49, -0.76], "species'_gain_of_bader_electrons_with_the_hole": 0.86, "correction_for_the_hole's_images_already_included_eV": 0.0}}, {"line": "C 1s", "atom": "C3", "which_is": "C in pyridine, bonded to H and 2 C", "atoms_like_it_with_itself": 3, "bond_lengths_ang": {"H": [1.08], "C": [1.38, 1.39]}, "height_over_the_clean_face's_outermost_heavy_atom_ang": 4.3, "doubt": "The hole draws much of an electron from the slab, although it lies over 4 Å above the surface. That state may be weak in a spectrum, whose main line would then lie higher.", "binding_energy_eV": {"r²SCAN": 285.05, "RPBE": 284.96, "PBEsol": 285.03}, "shifts": [{"from": "free pyridine's C bonded to H and 2 C (the one at 290.70 eV in r²SCAN, 1.39 and 1.39 Å from its heavy neighbours)", "eV": {"r²SCAN": -0.8, "RPBE": -1.05, "PBEsol": -0.86}, "initial-state_part_in_r²SCAN_eV": 1.65, "final-state_part_in_r²SCAN_eV": -2.45}], "in_r²SCAN": {"bader_charge_without_and_with_the_hole_e": [0.09, -1.28], "species'_gain_of_bader_electrons_with_the_hole": 0.85, "range_of_the_like_atoms'_initial-state_shifts_from_this_one_eV": [0.0, 0.29], "correction_for_the_hole's_images_already_included_eV": -0.02}}, {"line": "Cu 2p3/2", "atom": "Cu4", "which_is": "surface Cu bonded to 9 Cu, and to N of the species", "atoms_like_it_with_itself": 1, "bond_lengths_ang": {"Cu": "2.54 to 2.61", "species N": [2.06]}, "height_over_the_clean_face's_outermost_heavy_atom_ang": 0.2, "binding_energy_eV": {"r²SCAN": 932.53, "RPBE": 932.54, "PBEsol": 932.55}, "shifts": [{"from": "the substrate's own line", "eV": {"r²SCAN": -0.28, "RPBE": -0.27, "PBEsol": -0.26}, "initial-state_part_in_r²SCAN_eV": -0.16, "final-state_part_in_r²SCAN_eV": -0.12}], "in_r²SCAN": {"bader_charge_without_and_with_the_hole_e": [0.17, 0.67], "correction_for_the_hole's_images_already_included_eV": 0.0}}], "agreement_of_the_functionals": {"shifts_whose_sign_they_agree_on": 4, "shifts_whose_sign_they_disagree_on": 0, "their_mean_span": "0.19 eV, or 28% of the shifts' mean size"}, "clean_face's_top_atoms'_binding_energies_in_r²SCAN_eV": ["Cu bonded to 9 Cu, 0.0 Å deep: 932.48", "Cu bonded to 12 Cu, 2.0 Å deep: 932.77"], "structure": {"about": "In Å, with z along the outward normal. The atoms with lines are numbered, and the rest of the species and the slab's nearest atoms follow.", "cell_ang": [[10.07, 0.0, 0.0], [-5.035, 8.721, 0.0], [0.0, 0.0, 23.0]], "atoms": ["N1 0.00 0.00 0.00", "C2 0.06 1.15 0.69", "C3 -0.08 -1.19 2.08", "Cu4 0.00 0.00 -2.06", "C -0.01 0.01 2.79", "C -0.07 -1.15 0.69", "C 0.06 1.20 2.07", "H -0.02 0.01 3.87", "H -0.13 -2.14 2.58", "H -0.11 -2.06 0.10", "H 0.11 2.06 0.10", "H 0.10 2.15 2.57", "Cu 2.54 -0.01 -2.25", "Cu 1.28 -2.21 -2.27", "Cu -2.54 -0.01 -2.25", "Cu -1.27 2.21 -2.27", "Cu 1.27 2.21 -2.27", "Cu -1.28 -2.21 -2.27", "Cu -1.23 0.71 -4.24", "Cu 0.01 -1.44 -4.24", "Cu 1.25 0.71 -4.24", "Cu 0.00 4.36 -2.24", "Cu 0.00 -4.37 -2.24"]}, "run_times": ["the ground state of a slab in VASP, in PBEsol and then RPBE and then r²SCAN (75 atoms): 3,040 s on 16 vCPUs (AMD EPYC).", "a core hole of a slab in VASP, in PBEsol and then RPBE and then r²SCAN, 4 runs (75 atoms): 1,544 to 4,095 s each on 16 vCPUs (AMD EPYC, Intel Xeon)."]}